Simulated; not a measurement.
{"conductor": "Ir (fcc)", "boundary": "Σ5 (210)[001] symmetric tilt boundary", "disorientation_deg": 36.9, "guest": "Ru", "series": ["The resistance that guests add to the Σ5 (210)[001] symmetric tilt boundary of Ir (fcc)", "The resistance that Ru adds to conductors' grain boundaries"], "method": "Landauer transmission at zero bias between two semi-infinite perfect crystals, from plane-wave PAW DFT in our DFT code, in r²SCAN, PBEsol, LAK (the meta-GGA of Lebeda, Aschebrock and Kümmel) and PBEsol+SOC (with spin–orbit coupling), all on one structure. The junction's potential comes from a slab of 55 atoms, with about 15 Å or more of each crystal, k-points that span 38 Å or more, a Gaussian smearing of 0.1 eV and no search for lower electronic states. Each crystal's potential comes from a bulk run of its own. The plane waves fade out smoothly around 570 eV in r²SCAN, 360 eV in PBEsol, 570 eV in LAK and 360 eV in PBEsol+SOC. The conductance per area, G, is averaged over the electrons' energies at 300 K, with the atoms at rest, and is summed over 920 inequivalent k-points in r²SCAN, which the program refined. With G₁ and G₂ the perfect crystals' ballistic conductances, the specific resistance is 1/G − (1/G₁ + 1/G₂)/2, a formula that takes the arriving electrons' directions to be randomised. 1 fΩ m² is 10⁻¹⁵ Ω m². Those sizes and methods are of the cell with 6.05 guests per nm². The clean boundary has the same cutoffs, in its own repeat.", "structure_found_by": "The clean boundary is flat, ordered and at 0 K. 5,099 trials on interatomic potentials, ranked by the learned potential PET-MAD, proposed its forms. r²SCAN relaxed the best in a periodic bicrystal, whose boundaries are about 13 Å apart, and this is the lowest that ended soundly, or the simplest that ties with it. It was then set between two perfect crystals at r²SCAN's lattice, which were held at the offset of that bicrystal's grains, and r²SCAN relaxed the 18 Å between them again, in a slab with about 7 Å or more of each. At 1.21 guests per nm², a learned potential proposed the guest's sites, r²SCAN relaxed 7 of them, and the lowest sound one was taken. Each denser cell starts from that site in a smaller repeat, with no new search, so it needn't be the lowest form at its coverage, and whether it would form wasn't calculated. Every cell was relaxed as a bicrystal with guests at one of its two boundaries, whose grains could part and slide, and then between perfect crystals as the clean one was. The guests are an ordered array, and not a random one. The dilute guest had no moment over 0.1 μB, so no cell has spin.", "tests": "On 15 ordered grain boundaries in 11 conductors, 25 Å of each crystal in the slab changed the resistance by at most 0.5%. Relaxing a region about 10 Å thicker around each of those boundaries changed its resistance by at most 2%. As a second code, SIESTA with TBtrans repeated 200 of our smaller ordered boundaries in PBEsol, on the same structures and by the same formula. Of those, 95 had a guest, and 183 were drawn at random. It gave no result on 2 more. Our DFT code's whole resistance differed from SIESTA's by a median 1.3%, and by at most 20%. In seven null tests, in which the guest was the host's own atom in a shaken supercell, the resistance came within 1.5% of the clean boundary's, and our margin for a real change is twice that. Without the refined run, what the guests add in the main method moved by a median 0.2% of the clean boundary's resistance, and by at most 3%, in 51 cells of 19 cases. A null test at copper's coherent twin was then 3.6% off, so without that run the margin is 7% at a boundary that reflects under a tenth.", "lab_check": "We found no usable measurement of what a known amount of an impurity adds to a boundary's resistance. On elemental metals' clean boundaries this method missed its lab check, as in earlier studies, since real polycrystals resisted up to several times as much.", "the_dilute_site": {"about": "In r²SCAN, PBEsol and RPBE, on r²SCAN's structures, scaled to each method's lattice, at a fixed length and at 0 K. A negative energy favours the boundary over the guest's lowest site in the bulk. In 20 tests, twice the area moved such an energy by about 0.04 eV on average (3 to 6% of the mean size), and by 0.2 eV at most. The lab check above isn't of these energies.", "sort": "in place of Ir", "distance_from_the_boundary's_plane_A": 2.74, "segregation_energy_eV": {"r²SCAN": -0.01, "PBEsol": -0.01, "RPBE": -0.01}}, "by_coverage": [{"guests_per_nm2": 1.21, "guests'_spacing_along_their_rows_and_between_those_A": [8.6, 9.6], "doubts": ["Some of these results are doubtful; see the notes after them."], "results": {"r²SCAN": {"specific_resistance_fOhm_m2": 0.483, "conductance_per_fOhm_m2": 1.032, "perfect_crystal's_ballistic_conductance_per_fOhm_m2": 2.06, "percent_of_channels_reflected": 49.8, "program's_estimate_of_the_k_sum's_error_in_the_conductance_percent": 0.9}, "PBEsol": {"specific_resistance_fOhm_m2": 0.473, "conductance_per_fOhm_m2": 1.045, "perfect_crystal's_ballistic_conductance_per_fOhm_m2": 2.07, "percent_of_channels_reflected": 49.4, "program's_estimate_of_the_k_sum's_error_in_the_conductance_percent": 0.8}, "LAK": {"specific_resistance_fOhm_m2": 0.512, "conductance_per_fOhm_m2": 0.9934, "perfect_crystal's_ballistic_conductance_per_fOhm_m2": 2.02, "percent_of_channels_reflected": 50.9, "program's_estimate_of_the_k_sum's_error_in_the_conductance_percent": 0.8}, "PBEsol+SOC": {"specific_resistance_fOhm_m2": 0.521, "conductance_per_fOhm_m2": 0.9681, "perfect_crystal's_ballistic_conductance_per_fOhm_m2": 1.96, "percent_of_channels_reflected": 50.5, "program's_estimate_of_the_k_sum's_error_in_the_conductance_percent": 0.8}}, "clean_boundary's_specific_resistance_fOhm_m2": {"r²SCAN": 0.456, "PBEsol": 0.448, "LAK": 0.485, "PBEsol+SOC": 0.496}, "added_resistance_fOhm_m2": {"r²SCAN": 0.027, "PBEsol": 0.025, "LAK": 0.028, "PBEsol+SOC": 0.025}, "added_as_percent_of_the_clean": {"r²SCAN": 6, "PBEsol": 6, "LAK": 6, "PBEsol+SOC": 5}, "agreement": "All 4 methods with a value have it raise the resistance, by 5% to 6%.", "in_r²SCAN": {"guest's_neighbours_within_1.25_times_its_shortest_bonds_A": {"Ir": [2.59, 2.59, 2.7, 2.71, 2.71, 2.71, 2.72, 2.72, 2.73, 2.73, 2.73, 2.85]}, "widening_over_the_clean_boundary_A": -0.01, "grains'_slide_from_the_start_A": 0.09, "largest_change_in_a_distance_under_3.5_A_from_the_start_A": 0.04, "guest's_Bader_charge_e": 0.39}, "notes_on_the_results": {"doubts": ["In r²SCAN and PBEsol and LAK and PBEsol+SOC this cell or the clean one lacks the second, refined self-consistent run, so their difference is less sure."]}}, {"guests_per_nm2": 3.03, "guests'_spacing_along_their_rows_and_between_those_A": [4.7, 7.0], "doubts": ["Some of these results are doubtful; see the notes after them."], "results": {"r²SCAN": {"specific_resistance_fOhm_m2": 0.522, "conductance_per_fOhm_m2": 0.9902, "perfect_crystal's_ballistic_conductance_per_fOhm_m2": 2.05, "percent_of_channels_reflected": 51.7, "program's_estimate_of_the_k_sum's_error_in_the_conductance_percent": 0.8}, "PBEsol": {"specific_resistance_fOhm_m2": 0.511, "conductance_per_fOhm_m2": 1.004, "perfect_crystal's_ballistic_conductance_per_fOhm_m2": 2.06, "percent_of_channels_reflected": 51.3, "program's_estimate_of_the_k_sum's_error_in_the_conductance_percent": 0.8}, "LAK": {"specific_resistance_fOhm_m2": 0.552, "conductance_per_fOhm_m2": 0.9551, "perfect_crystal's_ballistic_conductance_per_fOhm_m2": 2.02, "percent_of_channels_reflected": 52.7, "program's_estimate_of_the_k_sum's_error_in_the_conductance_percent": 0.8}, "PBEsol+SOC": {"specific_resistance_fOhm_m2": 0.56, "conductance_per_fOhm_m2": 0.9332, "perfect_crystal's_ballistic_conductance_per_fOhm_m2": 1.96, "percent_of_channels_reflected": 52.3, "program's_estimate_of_the_k_sum's_error_in_the_conductance_percent": 0.9}}, "clean_boundary's_specific_resistance_fOhm_m2": {"r²SCAN": 0.456, "PBEsol": 0.448, "LAK": 0.485, "PBEsol+SOC": 0.496}, "added_resistance_fOhm_m2": {"r²SCAN": 0.066, "PBEsol": 0.063, "LAK": 0.067, "PBEsol+SOC": 0.064}, "added_as_percent_of_the_clean": {"r²SCAN": 15, "PBEsol": 14, "LAK": 14, "PBEsol+SOC": 13}, "agreement": "All 4 methods with a value have it raise the resistance, by 13% to 15%.", "in_r²SCAN": {"guest's_neighbours_within_1.25_times_its_shortest_bonds_A": {"Ir": [2.59, 2.59, 2.7, 2.71, 2.71, 2.71, 2.72, 2.72, 2.73, 2.73, 2.74, 2.82]}, "widening_over_the_clean_boundary_A": -0.02, "grains'_slide_from_the_start_A": 0.15, "largest_change_in_a_distance_under_3.5_A_from_the_start_A": 0.09, "guest's_Bader_charge_e": 0.39}, "notes_on_the_results": {"doubts": ["In r²SCAN and PBEsol and LAK and PBEsol+SOC this cell or the clean one lacks the second, refined self-consistent run, so their difference is less sure."]}}, {"guests_per_nm2": 6.05, "guests'_spacing_along_their_rows_and_between_those_A": [3.8, 4.3], "doubts": ["Some of these results are doubtful; see the notes after them."], "results": {"r²SCAN": {"specific_resistance_fOhm_m2": 0.578, "conductance_per_fOhm_m2": 0.9386, "perfect_crystal's_ballistic_conductance_per_fOhm_m2": 2.05, "percent_of_channels_reflected": 54.3, "program's_estimate_of_the_k_sum's_error_in_the_conductance_percent": 0.8}, "PBEsol": {"specific_resistance_fOhm_m2": 0.567, "conductance_per_fOhm_m2": 0.9512, "perfect_crystal's_ballistic_conductance_per_fOhm_m2": 2.07, "percent_of_channels_reflected": 53.9, "program's_estimate_of_the_k_sum's_error_in_the_conductance_percent": 0.7}, "LAK": {"specific_resistance_fOhm_m2": 0.611, "conductance_per_fOhm_m2": 0.9043, "perfect_crystal's_ballistic_conductance_per_fOhm_m2": 2.02, "percent_of_channels_reflected": 55.2, "program's_estimate_of_the_k_sum's_error_in_the_conductance_percent": 0.7}, "PBEsol+SOC": {"specific_resistance_fOhm_m2": 0.614, "conductance_per_fOhm_m2": 0.8888, "perfect_crystal's_ballistic_conductance_per_fOhm_m2": 1.96, "percent_of_channels_reflected": 54.6, "program's_estimate_of_the_k_sum's_error_in_the_conductance_percent": 0.9}}, "clean_boundary's_specific_resistance_fOhm_m2": {"r²SCAN": 0.456, "PBEsol": 0.448, "LAK": 0.485, "PBEsol+SOC": 0.496}, "added_resistance_fOhm_m2": {"r²SCAN": 0.122, "PBEsol": 0.119, "LAK": 0.126, "PBEsol+SOC": 0.118}, "added_as_percent_of_the_clean": {"r²SCAN": 27, "PBEsol": 27, "LAK": 26, "PBEsol+SOC": 24}, "agreement": "All 4 methods with a value have it raise the resistance, by 24% to 27%.", "in_r²SCAN": {"guest's_neighbours_within_1.25_times_its_shortest_bonds_A": {"Ir": [2.59, 2.59, 2.7, 2.7, 2.71, 2.71, 2.72, 2.72, 2.74, 2.74, 2.74, 2.8]}, "widening_over_the_clean_boundary_A": -0.03, "grains'_slide_from_the_start_A": 0.18, "largest_change_in_a_distance_under_3.5_A_from_the_start_A": 0.1, "guest's_Bader_charge_e": 0.38}, "notes_on_the_results": {"doubts": ["In r²SCAN and PBEsol and LAK and PBEsol+SOC this cell or the clean one lacks the second, refined self-consistent run, so their difference is less sure.", "In the transmission's longer slab r²SCAN leaves a force of 0.10 eV/Å on a relaxed atom."]}}], "the_boundary": {"about": "In r²SCAN, for the clean boundary in the periodic bicrystal. A bond joins atoms within 3.28 Å. An atom is disturbed if its neighbours lie, as a root mean square, over a tenth of the shortest bond from their places in either grain.", "lattice_constants_A": [3.845, 3.845, 3.845], "energy_J_m2": 1.634, "excess_volume_A3_per_A2": 0.4, "repeat's_area_A2": 16.5, "the_boundary's_plane_is": "a mirror", "disturbed_atoms_per_nm2": 30.3, "net_bonds_missing_per_nm2": 18.2, "shortest_distances_A": {"bicrystal": {"Ir–Ir": 2.41}, "bulk": {"Ir–Ir": 2.72}}}, "structure_at_6.05_guests_per_nm2": {"guest's_place_among_the_atoms_between_counted_from_0": 13, "repeat_in_the_plane_A": [[3.845, 0.0, 0.0], [1.9225, 4.2988, 0.0]], "lower_crystal": {"fills_the_heights_below_A": 4.035, "vectors_A": [[-3.845, 0.0, 0.0], [-1.9225, -4.2988, 0.0], [-1.9225, -1.7195, 0.8598]], "atoms_A": [["Ir", 3.842, 1.281, 7.044]]}, "atoms_between_A": [["Ir", 3.842, 2.15, 4.451], ["Ir", 1.919, 0.421, 5.329], ["Ir", 1.919, 3.002, 6.192], ["Ir", 3.842, 1.294, 7.006], ["Ir", 3.842, 3.867, 7.912], ["Ir", 1.919, 2.151, 8.774], ["Ir", 3.842, 0.455, 9.582], ["Ir", 3.842, 3.0, 10.479], ["Ir", 1.92, 1.271, 11.395], ["Ir", 1.919, 3.842, 12.061], ["Ir", 3.842, 1.966, 13.32], ["Ir", 1.92, 3.597, 14.46], ["Ir", 1.92, 1.095, 15.139], ["Ru", 3.842, 2.791, 15.994], ["Ir", 3.842, 0.229, 16.888], ["Ir", 1.92, 1.94, 17.715], ["Ir", 3.842, 3.649, 18.567], ["Ir", 3.842, 1.068, 19.469], ["Ir", 1.92, 2.788, 20.292], ["Ir", 1.92, 0.215, 21.163], ["Ir", 3.842, 1.941, 22.033]], "upper_crystal": {"fills_the_heights_above_A": 22.453, "vectors_A": [[3.845, 0.0, 0.0], [1.9225, 4.2988, 0.0], [1.9225, 1.7195, 0.8598]], "atoms_A": [["Ir", 1.92, 2.793, 20.303]]}}, "notes_on_the_results": {"doubts": ["In r²SCAN the guest hardly binds to this boundary, if at all, so it wouldn't gather there. Its site lies 2.7 Å from the plane, inside a grain."]}, "run_times": ["r²SCAN relaxation between two leads, in our DFT code, 2 runs (37 atoms): 56 to 91 s each on 16 vCPUs (AMD EPYC).", "r²SCAN relaxation of a bicrystal and its third vector, in our DFT code (150 atoms): 1,233 s on 32 vCPUs (Intel Xeon).", "r²SCAN relaxation of a bicrystal and its third vector, in our DFT code (150 atoms): 14 s on one H100.", "r²SCAN relaxation between two leads, in our DFT code, 2 runs (74 to 185 atoms): 446 to 828 s each on 32 vCPUs (Intel Xeon).", "r²SCAN transmission in our DFT code, in which at least one calculation stopped for want of memory (275 atoms): 691 s on 32 vCPUs (AMD EPYC).", "r²SCAN transmission in our DFT code, 2 runs (110 to 275 atoms): 110 to 406 s each on one H100.", "PBEsol transmission in our DFT code (275 atoms): 4,924 s on 32 vCPUs (Intel Xeon).", "LAK transmission in our DFT code, in which at least one calculation stopped for want of memory (275 atoms): 756 s on 32 vCPUs (AMD EPYC).", "LAK transmission in our DFT code, 2 runs (110 to 275 atoms): 115 to 436 s each on one H100.", "PBEsol+SOC transmission in our DFT code, 2 runs (110 to 275 atoms): 330 to 1,833 s each on one H100.", "r²SCAN transmission in our DFT code, 2 runs (55 atoms): 413 to 777 s each on 16 vCPUs (AMD EPYC).", "PBEsol transmission in our DFT code, 2 runs (55 atoms): 327 to 570 s each on 16 vCPUs (AMD EPYC).", "LAK transmission in our DFT code, 2 runs (55 atoms): 448 to 886 s each on 16 vCPUs (AMD EPYC).", "PBEsol+SOC transmission in our DFT code, 2 runs (55 atoms): 1,529 to 2,669 s each on 32 vCPUs (AMD EPYC, Intel Xeon).", "r²SCAN relaxation of a bicrystal and its third vector, in our DFT code, 4 runs (30 to 60 atoms): 53 to 147 s each on 16 vCPUs (AMD EPYC).", "PBEsol transmission in our DFT code (110 atoms): 77 s on one H100."]}